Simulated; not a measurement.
{"formula": "Ti8CuAg3", "space_group": "P4/mmm", "property": "phonon-limited electrical resistivity", "method": {"name": "Harmonic phonons and their coupling to the electrons by linear response in r²SCAN, without spin–orbit coupling, and then the Boltzmann equation, whose result our own script scales to the converged plasma energy", "program": "dft", "known_error": "In our tests it gave 0.35 to 1.6 times the measured resistivities of 37 compounds, and typically 0.85 times."}, "notes": ["Cu and Ag are ordered here on sites with like surroundings, over which a real sample may mix them at random. The resistivity is the ordered model's. Scattering by disorder is left out, and can far outweigh the phonons', so the disordered alloy's may be many times higher.", "The mesh of phonons stands for a supercell 12 Å wide. The electrons' smearing of 0.4 eV, with which the phonons were calculated, can hide a weak charge-density wave. For the sums over the Fermi surface, the phonons and their coupling were interpolated onto a much denser mesh.", "The resistivity that is given without an axis is the inverse of the conductivity's mean over directions, the mean free path is a mean too, and the plasma energy a root mean square.", "In our tests on 20 superconductors, λ in r²SCAN was typically 1.5 times the value inferred from experiment."], "values": {"resistivity_300K_microohm_cm": 38, "resistivity_by_axis_300K_microohm_cm": {"a": 32, "c": 61}, "resistivity_rise_300K_percent_per_K": 0.37, "resistivity_77K_microohm_cm": 5.8, "resistivity_of_8nm_wire_along_best_of_three_axes_300K_microohm_cm": 45, "current_weighted_mean_free_path_300K_nm": 6.0, "drude_lifetime_300K_fs": 14, "electronic_thermal_conductivity_by_wiedemann_franz_300K_W_per_m_K": 19, "plasma_energy_eV": 3.0, "plasma_energy_by_axis_eV": {"a": 3.3, "c": 2.4}, "root_mean_square_fermi_speed_1e6_m_per_s": 0.33, "states_of_both_spins_at_fermi_level_per_eV_per_atom": 0.54, "electron_phonon_coupling_lambda": 0.34, "transport_electron_phonon_coupling": 0.33, "phonon_energy_below_which_half_of_the_transport_coupling_lies_meV": 17, "phonon_energy_below_which_half_of_the_resistivity_at_77K_lies_meV": 12}, "structure": {"cell": {"a": 2.934, "c": 23.151}, "sites": [["Ti", "2g", 0, 0, 0.1547], ["Ti", "2g", 0, 0, 0.3311], ["Ti", "2h", 0.5, 0.5, 0.0737], ["Ti", "2h", 0.5, 0.5, 0.4116], ["Cu", "1a", 0, 0, 0], ["Ag", "1b", 0, 0, 0.5], ["Ag", "2h", 0.5, 0.5, 0.2429]], "relaxed_in": "r²SCAN", "starting_structure": "a guess, made by putting other elements into another crystal's structure, and relaxing or resizing it with learned potentials"}, "ground_state": {"method": "r²SCAN", "program": "dft", "energy_above_hull_meV_per_atom": 0, "magnetic_order": "none"}, "notes_on_the_results": {"notes": ["In μΩ cm, the resistivity is 1207 times the transport coupling, λ_tr, over the square of the plasma energy in eV, times 0.95 for how fully 300 K excites the phonons, and times 0.92 for the rest: the current favours the states that scatter least, and the bands change within kT of the Fermi level. The rise with temperature and the value at 77 K are by Ziman's formula, which at 77 K lay 10 to 80% above the full Boltzmann equation in our tests.", "The wire is a square one along a, the best of three directions at right angles, whose walls scatter every electron diffusely. Wires in other directions may differ: in our two tests on cubic metals, they gave up to 7% more in NiAl, and about twice as much in ReO₃.", "The mean free path isn't scaled to the converged plasma energy, and its convergence with the mesh for the Fermi surface wasn't checked. With an eighth of the points on the mesh for the Fermi surface, the resistivity comes out within 1%, and the wire's differs by 1%. The density of states on the mesh for the Fermi surface is 5% above the converged one, so λ is probably about as much too high. The figure that is given for the states at the Fermi level is the converged one, and not the mesh's. The phonons' own mesh wasn't refined. At q = (0, 0, 0.5), q = (0.5, 0, 0.5) and q = (0.5, 0.5, 0.5) in the reciprocal axes of the cell that is given, where a distortion would double the primitive cell, the phonons are merely interpolated, so an instability there could be missed."]}, "run_times": {"this_property": ["r²SCAN single point, 2 runs (12 atoms): 16 s (64 k-points) and 37 s (576 k-points) on 4 vCPUs (Intel Xeon).", "r²SCAN relaxation (12 atoms, 196 k-points, 3 steps): 14 s on 16 vCPUs (Intel Xeon).", "r²SCAN DFPT electron–phonon coupling with its ground state, Boltzmann resistivity and Eliashberg equations (12 atoms, 432 k-points, 16-point q-mesh, 8,192-point fine k- and q-mesh): 15 min on 60 vCPUs (AMD EPYC).", "Together these used 15 vCPU-hours."]}}